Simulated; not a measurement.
{"formula": "CeMg5Ru2", "space_group": "P4_2/ncm", "property": "electric field gradients and quadrupole couplings", "method": {"name": "r²SCAN", "program": "dft", "known_error": "In our tests on 74 crystals, 83 quadrupole couplings of various elements lay typically 10% from the measured ones, and within 25% four times in five, though small ones can be far off."}, "notes": ["The gradients are for atoms at rest. Vzz is the tensor's principal value of largest size. A coupling is the size of eQVzz/h, for the isotope's tabulated quadrupole moment Q (Stone, IAEA, INDC(NDS)-0833, 2021). A site's number counts its element's sites in the structure's order.", "Spin–orbit coupling is left out, which can move the gradients at and beside Ce. In our tests it moved some heavy elements' by next to nothing, and Bi's in Bi₂Se₃ by over half.", "The remaining notes are on the crystal's structure and ground state.", "r²SCAN leaves the 4f electron of trivalent Ce at the Fermi level, which can make an insulator a metal. A partly filled 4f shell has several states in r²SCAN, and a calculation can end in one that is up to 0.1 eV per atom above the lowest."], "caution": "Some of these results are doubtful; see the notes after them.", "structure": {"origin_choice": 2, "cell": {"a": 9.576, "c": 7.264}, "sites": [["Ce", "4e", 0.25, 0.25, 0.0788], ["Mg", "4c", 0, 0, 0.5], ["Mg", "16j", 0.0517, 0.7021, 0.6496], ["Ru", "8i", 0.0883, 0.0883, 0.1581]], "relaxed_in": "r²SCAN", "starting_structure": "a calculated one from the Materials Project"}, "values": {"sites": {"Ce": {"Vzz_1e21_V_per_m2": null}, "Mg1": {"Vzz_1e21_V_per_m2": -3.7, "asymmetry": 0.21, "Vzz_axis": "towards a neighbouring Ru", "isotope": "25Mg", "quadrupole_coupling_size_MHz": 17.8, "highest_NQR_line_MHz": 5.29}, "Mg2": {"Vzz_1e21_V_per_m2": -2.55, "asymmetry": 0.79, "Vzz_axis": "at 17° to its shortest bond (to Ru)", "isotope": "25Mg", "quadrupole_coupling_size_MHz": 12.3, "highest_NQR_line_MHz": 3.37}, "Ru": {"Vzz_1e21_V_per_m2": 17.7, "asymmetry": 0.42, "isotope": "101Ru", "quadrupole_coupling_size_MHz": 197, "highest_NQR_line_MHz": 57.1}}}, "ground_state": {"method": "r²SCAN", "program": "dft", "energy_above_hull_meV_per_atom": 0, "magnetic_order": "none"}, "notes_on_the_results": {"notes": ["In 10²¹ V/m², Vzz comes out as +35.9 (asymmetry 0.25) at Ce. That isn't given as a value, since the f shell may be partly filled, and this calculation can't be relied on for which of its orbitals are filled.", "At Ru, a coarser mesh of k-points may change the gradient by up to a quarter, or by 0.04 × 10²¹ V/m² where it is small."]}, "run_times": {"this_property": ["r²SCAN single point with electric field gradients, 2 runs (32 atoms): 22 s (72 k-points) and 39 s (160 k-points) on 16 vCPUs (AMD EPYC)."]}}